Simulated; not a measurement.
{"formula": "Cs2HgSn3Se8", "space_group": "P2_12_12_1", "property": "relaxed structure and ground state", "method": {"name": "r²SCAN", "program": "VASP 6.6.1", "in_general": "The crystal is relaxed with density functional theory in VASP, a plane-wave PAW code, using r²SCAN, a meta-GGA functional, with spin. DFT starts from a learned potential's guess (PET-MAD or PET-OMat) where that lies near the starting structure, and from the starting structure too where the guess goes far. A few collinear magnetic orders are tried wherever a moment survives, and the relaxation keeps the starting symmetry unless such an order lowers it. All this is at 0 K, for perfectly ordered crystals, without zero-point energy, spin–orbit coupling, a Hubbard U or long-range dispersion forces. VASP gives the energies, forces and stresses, and our own optimiser moves the atoms and the cell, with the stress corrected for the finite cutoff."}, "values": {"volume_Å3_per_atom": 35.34, "density_g_per_cm3": 4.88, "formation_energy_eV_per_atom": -0.726, "cohesive_energy_eV_per_atom": 2.99, "band_gap_eV": 1.53, "least_direct_gap_eV": 1.54, "magnetic_order": "none"}, "structure": {"cell": {"a": 8.057, "b": 13.086, "c": 18.77}, "sites": [["Cs", "4a", 0.241, 0.1943, 0.1582], ["Cs", "4a", 0.2491, 0.1244, 0.5499], ["Hg", "4a", 0.018, 0.9991, 0.3476], ["Sn", "4a", 0.0123, 0.4775, 0.6533], ["Sn", "4a", 0.2333, 0.4305, 0.9843], ["Sn", "4a", 0.236, 0.4469, 0.3226], ["Se", "4a", 0.003, 0.1104, 0.9496], ["Se", "4a", 0.0083, 0.1008, 0.7384], ["Se", "4a", 0.0244, 0.8797, 0.2304], ["Se", "4a", 0.0315, 0.8727, 0.4605], ["Se", "4a", 0.2344, 0.6313, 0.1578], ["Se", "4a", 0.2354, 0.6219, 0.9515], ["Se", "4a", 0.2362, 0.8632, 0.8512], ["Se", "4a", 0.2377, 0.6381, 0.3565]], "relaxed_in": "r²SCAN", "starting_structure": "a measured one from the Crystallography Open Database", "before_relaxation": {"space_group": "P2_12_12_1", "cell": {"a": 7.92, "b": 12.666, "c": 18.538}, "sites": [["Cs", "4a", 0.2402, 0.1832, 0.1584], ["Cs", "4a", 0.2488, 0.1242, 0.5498], ["Hg", "4a", 0.0189, 0.9973, 0.3472], ["Sn", "4a", 0.01, 0.4798, 0.6531], ["Sn", "4a", 0.2326, 0.4255, 0.9847], ["Sn", "4a", 0.2382, 0.4464, 0.3223], ["Se", "4a", 0.0059, 0.1164, 0.9496], ["Se", "4a", 0.0127, 0.1059, 0.7381], ["Se", "4a", 0.027, 0.8781, 0.2291], ["Se", "4a", 0.0354, 0.8682, 0.4592], ["Se", "4a", 0.2345, 0.6315, 0.1593], ["Se", "4a", 0.2362, 0.6218, 0.9526], ["Se", "4a", 0.2376, 0.8602, 0.8518], ["Se", "4a", 0.2431, 0.6429, 0.3557]]}}, "measured": ["Measured at an unlisted temperature: a = 7.920 Å, b = 12.666 Å and c = 18.538 Å (Morris et al., Chemistry of Materials, 2013; COD 4001815). The relaxed volume is 6.4% larger. In the measured cell, the relaxed fractional coordinates put every atom within 0.15 Å of its measured place. One Cs atom's nearest Cs in the measured crystal lies at 4.38 Å, and in the relaxed one those two lie 4.64 Å apart. Either the calculation or the measurement may be at fault, since published coordinates are often much less sure than the cell."], "notes_on_the_results": {"notes": ["Relaxed Cs₂HgSn₃Se₈: space group P2_12_12_1, 56 atoms in the primitive cell, 35.34 Å³ per atom, 4.88 g/cm³", "Neighbours: Cs1 has 11 Se at 3.70 to 4.67 Å, 2 Sn at 4.50 and 4.52 Å and 1 Hg at 4.50 Å [1 more Se at 5.22 Å]. Cs2 has 9 Se at 3.73 to 4.15 Å. Hg has 4 Se at 2.67 to 2.70 Å [HgSe₄ tetrahedron, angles 97 to 117°]. Sn1, Sn2 and Sn3 have 4 Se at 2.48 to 2.60 Å [SnSe₄ tetrahedron, angles 96 to 118°]. Se1 and Se6 have 2 Sn at 2.56 to 2.60 Å (83 to 100° apart) and 3 Cs at 3.80 to 4.50 Å. Se2 and Se8 have 2 Sn at 2.55 to 2.60 Å (84 to 98° apart) and 2 Cs at 3.94 to 4.27 Å. Se3 and Se7 have 1 Sn at 2.48 to 2.50 Å, 1 Hg at 2.68 to 2.70 Å (Sn–Se–Hg 96 to 101°) and 2 Cs at 3.70 to 3.85 Å. Se4 has 1 Sn at 2.49 Å, 1 Hg at 2.69 Å (Sn–Se–Hg 96°) and 3 Cs (1 at 3.90, 1 at 4.09 and 1 at 4.23 Å). Se5 has 1 Sn at 2.49 Å, 1 Hg at 2.67 Å (Sn–Se–Hg 105°) and 1 Cs at 3.79 Å. The shortest Sn–Sn distance is 3.44 Å and Hg–Sn 3.85 Å.", "Formation energy: −0.726 eV per atom, from bcc Cs (space group Im-3m), solid Hg (space group R-3m), grey Sn (space group Fd-3m) and trigonal Se (space group P3_121).", "Magnetism: no moments survive from a start with parallel spins.", "Band gap (r²SCAN): 1.53 eV, indirect, from a point near k = (0, 0.22, 0) to Γ. At their nearest, the two edges' k-points lie 0.11 Å⁻¹ apart. The least direct gap is 1.54 eV, at Γ. Here k is in the reciprocal axes of the conventional cell."]}, "run_times": {"this_calculation": ["The learned potential PET-MAD, first guess at the structure, which DFT may not use (56 atoms): 12 s on 4 vCPUs (AMD EPYC).", "VASP, r²SCAN single point (56 atoms, 4 k-points, spin-polarised, light settings): 36 min on 16 vCPUs (AMD EPYC).", "The learned potential PET-OMat, finite-difference Hessian to precondition DFT's relaxation, 3 runs (56 atoms): 17 to 19 s each on 4 vCPUs, summing to 55 s.", "VASP, r²SCAN relaxation, 2 runs (56 atoms, 4 k-points): 59 min (3 steps) and 3.1 h (10 steps) on 16 vCPUs (AMD EPYC).", "VASP, r²SCAN relaxation (56 atoms, 12 k-points, 3 steps): 75 min on 32 vCPUs (AMD EPYC).", "VASP, r²SCAN single point with band energies (56 atoms, 6 k-points, bands at 50 k-points): 3.6 h on 16 vCPUs (AMD EPYC).", "Together these used 172 vCPU-hours."]}}